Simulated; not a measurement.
{"formula": "CsNb4Br11", "space_group": "Pmma", "property": "point defect", "of": {"defect": "Se on Br's site", "site": ["Br", "4j", 0.0873, 0.5, 0.2224]}, "method": {"name": "HSE06 supercell at one k-point, with the atoms held where r²SCAN+rVV10 left them after a search in PBEsol, and corrected for its size", "program": "VASP 6.6.1, with our DFT code for the band gap and the permittivities, and pydefect 0.10.1 for the correction"}, "notes": ["Only the nearest neighbours are listed, so longer bonds may be left out."], "caution": "Some of these results are doubtful; see the notes after them.", "values": {"host_band_gap_eV": 1.09, "stable_charges": null, "transition_levels": [{"charges": "0/-1", "above_valence_band_eV": null, "below_conduction_band_eV": null}]}, "structure": {"cell": {"a": 16.961, "b": 7.289, "c": 7.014}, "sites": [["Cs", "2e", 0.25, 0, 0.4954], ["Nb", "4g", 0, 0.2934, 0], ["Nb", "4j", 0.1388, 0.5, 0.8787], ["Br", "2f", 0.25, 0.5, 0.584], ["Br", "4i", 0.0849, 0, 0.1379], ["Br", "4j", 0.0873, 0.5, 0.2224], ["Br", "4k", 0.25, 0.2623, 0.0137], ["Br", "8l", 0.0778, 0.245, 0.6777]], "relaxed_in": "r²SCAN+rVV10", "starting_structure": "a measured one from the Crystallography Open Database"}, "ground_state": {"method": "r²SCAN+rVV10", "program": "our DFT code", "energy_above_hull_meV_per_atom": 0, "magnetic_order": "none"}, "notes_on_the_results": {"notes": ["Charges from +1 to −1 were calculated, in a supercell of 64 atoms whose images lie 10.1 Å apart. There, at one mean-value k-point, away from Γ, VASP relaxed ten defect structures with PBEsol, and then, with r²SCAN+rVV10, the best at each charge that the defect held. A relaxation stops, often at its first step in the second functional, once it is predicted to gain under 4 meV more in the first or 8 meV in the second, and that gain is counted. One that runs out of steps may have up to 50 meV left. The size correction (after Kumagai and Oba) uses a static permittivity of 6.5 to 9.9 by axis, from our DFT code's perturbation theory with r²SCAN. That functional gives this crystal a direct gap of only 0.51 eV, so the permittivity is a rough one, from a coarse k-mesh that avoids the points of high symmetry. Of three sites it is on the one that is lowest at a charge of −1, by 1.09 and 1.10 eV in PBEsol. Its other charges were started only there, and on another site its levels may differ. Of the five sites that Br has, only three were calculated.", "VASP then ran HSE06 on three of the defect's structures and on the perfect cell, with the atoms held. Those are the states that were stable in r²SCAN or might become so, and the hybrid hasn't tested any other charge. The valence-band top is the perfect cell's highest level, moved by r²SCAN's step from its k-point to the true top, and the gap of 1.1 eV is HSE06's by our DFT code.", "In a hybrid, at least one of this crystal's defects came out stable throughout the gap with its spin spread over many atoms. So the host's own atoms probably take moments in any cell that has spin, which then lies far too low beside those that were run without it. No charge or level here is settled.", "As the Fermi level rises through the gap, the defect's charge seems to go from 0 to −1. (0/−1) isn't settled, and came out 0.95 eV above the valence-band top and 0.14 eV below the conduction-band bottom. No positive state was found to be stable in the gap (though the crossing (+1/0) lies only 0.06 eV inside the valence band).", "Counting from the valence-band top, the study from r²SCAN+rVV10's energies, in the same gap, has (+1/0) at 0.06 eV; (0/−1) at 0.89 eV.", "At a charge of −1, it has 3 Nb at 2.51 to 2.56 Å, where Br had 3 Nb at 2.56 to 2.63 Å. At a charge of 0, with one unpaired electron and 77% of the atoms' spin on two Nb, it has 3 Nb at 2.51 to 2.56 Å, where Br had 3 Nb at 2.56 to 2.63 Å.", "The remaining notes are on the crystal's structure and ground state.", "In r²SCAN+rVV10, a gap as narrow as this crystal's is often half the real one, or less."], "on_the_method": {"known_error": "Only two deep acceptors' levels were checked, which were 0.06 and 0.13 eV deeper than measured."}}, "run_times": {"this_property": ["Our DFT code, r²SCAN single point (32 atoms, 12 k-points): 16 s on 4 vCPUs (AMD EPYC).", "Our DFT code, r²SCAN single point (32 atoms, 60 k-points): 17 s on 16 vCPUs (AMD EPYC).", "Our DFT code, r²SCAN single point with band energies, 3 runs (32 atoms): from 9 s (24 k-points, bands at 4 k-points) to 27 s (36 k-points, bands at 39 k-points) on 16 vCPUs (AMD EPYC), summing to 58 s.", "Our DFT code, HSE06 single point with band energies (32 atoms, 12 k-points, bands at 2 k-points): 3.6 min on 32 vCPUs (AMD EPYC).", "Our DFT code, r²SCAN DFPT permittivity and Born charges with their ground state (32 atoms, 12 k-points): 12 min on 16 vCPUs (Intel Xeon).", "Our DFT code, r²SCAN DFPT Γ-point phonons with their ground state (32 atoms, 12 k-points): 86 min on 16 vCPUs (AMD EPYC).", "pydefect, finite-size charge corrections, 12 runs: 2 to 3 s each on 4 vCPUs (AMD EPYC), summing to 30 s.", "Its runs, timed or not, include those on the perfect crystal, and the semilocal search for the defect's structures."]}}